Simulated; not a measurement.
{"formula": "Cs2AgCrCl6", "space_group": "P-3m1", "property": "effective masses", "method": {"name": "r²SCAN+U+rVV10 without spin–orbit coupling or phonons, as the bare bands' conductivity masses, averaged over each edge's carriers at 300 K", "program": "The DFT code and BoltzTraP2 26.3.1"}, "notes": ["A carrier's mass is the harmonic mean over directions.", "The distance to the next band is the least at one k-point, among the states within 0.1 eV of the edge.", "The masses are averaged over magnetic domains.", "The moments are held in their order, which a real crystal may have lost at 300 K. Another order, even of nearly the same energy, can halve or double a heavy mass.", "Values are capped at 50 mₑ. A heavier mass is only rough, and the interpolation's noise can make it far too light.", "These masses can depend strongly on the U, and with the same U two codes differed by a quarter in one of our tests. Real carriers in such a crystal may hop as small polarons, which are left out.", "The remaining notes are on the crystal's structure and ground state.", "In our tests on five chlorides and bromides, the gap in r²SCAN with a U was up to 1.5 eV too narrow.", "r²SCAN+U+rVV10 can choose the wrong magnetic order, or give one to a crystal that really has none."], "caution": "Some of these results are doubtful; see the notes after them.", "values": {"electron_mass_mₑ": 4.5, "electron_masses_by_direction_mₑ": {"in the ab plane": 3.0, "along c": "over 50"}, "electron_density_of_states_mass_mₑ": 7.9, "effective_density_of_conduction_states_at_300_K_per_cm3": 5.6e+20, "distance_to_the_next_conduction_band_of_its_spin_eV": 0.04, "hole_mass_mₑ": 14, "hole_masses_by_direction_mₑ": {"in the ab plane": 12, "along c": 20}, "hole_density_of_states_mass_mₑ": 17, "effective_density_of_valence_states_at_300_K_per_cm3": 1.8e+21, "distance_to_the_next_valence_band_of_its_spin_eV": 0.0}, "structure": {"cell": {"a": 7.096, "c": 6.349}, "sites": [["Cs", "2d", "1/3", "2/3", 0.24], ["Ag", "1a", 0, 0, 0], ["Cr", "1b", 0, 0, 0.5], ["Cl", "6i", 0.1604, 0.8396, 0.7108]], "relaxed_in": "r²SCAN+U+rVV10 (U = 1 eV on Cr)", "starting_structure": "a calculated one, made by putting other elements into a structure from the Materials Project or the Crystallography Open Database and relaxing it with the learned potential PET-OMat"}, "ground_state": {"method": "r²SCAN+U+rVV10", "program": "dft", "energy_above_hull_meV_per_atom": 15, "magnetic_order": "antiferromagnetic"}, "notes_on_the_results": {"notes": ["Electrons: 2.98 mₑ in the ab plane and 340 along c, with a harmonic mean of 4.46. Their density-of-states mass, with all bands and valleys, is 7.92 mₑ. At the edge's own wavevector, the next band of its spin lies 0.17 eV higher. Among the states within 0.1 eV of the edge, that vertical distance falls to about 0.04 eV.", "The magnetic cell is twice as large as the crystal's primitive cell. That folds the bands, so the next band can be the same one, brought from another wavevector.", "The remaining notes are on the crystal's structure and ground state.", "The crystal lies 15 meV per atom above another structure of this formula, one from our own calculations in space group R-3m."], "on_the_method": {"known_error": "We have no test on magnets or on bands as narrow as its electrons' and holes', whose masses depend strongly on the functional and the U, and whose real carriers often hop as small polarons."}}, "run_times": {"this_property": ["r²SCAN+U+rVV10 single point with band energies, 6 runs (20 atoms, 108 k-points, spin-polarised): from 35 s (bands at 32 k-points) to 3.6 min (bands at 320 k-points) on 16 vCPUs (Intel Xeon), summing to 11 min.", "BoltzTraP2, band interpolation and Boltzmann transport (20 atoms, 12 bands, 482 irreducible k-points): 4 s on 4 vCPUs (AMD EPYC).", "Together these used 2.8 vCPU-hours."]}}